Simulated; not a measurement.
{"formula": "ZrPdAu", "space_group": "I4mm", "property": "relaxed structure and formation energy", "method": {"name": "r²SCAN", "program": "our DFT code", "known_error": "On alloys and other crystals with few anions or none in our tests, it missed measured formation enthalpies by 0.05 eV per atom and volumes by 1.5% on average. Its competing phases and elements may have used one too. Put on one zero, their energies agreed within 0.13 meV per atom in nine of ten, but about one magnetic run in fifty ended in another state."}, "notes": ["A learned potential took the relaxation's first steps, and DFT finished it. No distortion of lower symmetry was looked for, except any that an order of spins or orbitals brings, so the crystal may be unstable against one.", "The values with spin–orbit coupling rest on a further run, with no atom moved. All the others leave it out. In our tests on six compounds, our DFT code and VASP differed by 0.01 eV per atom on average in the coupling's effect on the formation energy.", "The hull is built from a list of measured and predicted phases of these elements, in the same method. Most of those were relaxed by a learned potential and then loosely by DFT, which in a few left the potential's cell as it was.", "In our tests the cohesive energies of 22 transition metals missed by 0.4 eV per atom on average, and a compound carries its elements' errors in proportion.", "The states at the Fermi level are averaged over about 0.1 eV.", "Our list of phases has no other structure of this formula, so none was compared."], "values": {"formation_energy_eV_per_atom": -0.796, "energy_above_hull_meV_per_atom": 0, "cohesive_energy_eV_per_atom": 5.2, "band_gap_eV": 0.0, "states_at_fermi_level_per_eV_per_atom": 0.38, "unenhanced_sommerfeld_coefficient_mJ_per_K2_per_mol_of_atoms": 0.9, "density_g_per_cm3": 12.19, "volume_Å3_per_atom": 17.91, "magnetic_order": "none", "formation_energy_with_spin_orbit_eV_per_atom": -0.813, "band_gap_with_spin_orbit_eV": 0.0, "states_at_fermi_level_with_spin_orbit_per_eV_per_atom": 0.38, "dimensions_of_bonding": 3, "is_polar": true, "nearest_neighbours_Å": {"Pd–Au": 2.85, "Zr–Pd": 2.85}, "neighbours": {"Zr": "5 Pd (4 at 2.85 and 1 at 2.95 Å), 5 Au at 2.88 Å and 4 Zr at 3.52 Å", "Pd": "5 Au (1 at 2.85 and 4 at 2.90 Å) and 5 Zr (4 at 2.85 and 1 at 2.95 Å)", "Au": "5 Pd (1 at 2.85 and 4 at 2.90 Å) and 5 Zr at 2.88 Å"}, "shortest_distances_of_other_pairs_Å": {"Pd–Pd": 3.52, "Au–Au": 3.52}, "lowest_mixture_of_other_formulas": [{"formula": "Zr2PdAu3", "space_group": "P4mm", "share_of_atoms": 0.5, "formation_energy_eV_per_atom": -0.729, "structure_is_from": "OQMD"}, {"formula": "Zr2Pd3Au", "space_group": "P4mm", "share_of_atoms": 0.5, "formation_energy_eV_per_atom": -0.804, "structure_is_from": "OQMD"}], "energy_above_that_mixture_meV_per_atom": -30}, "structure": {"cell": {"a": 3.52, "c": 8.672}, "sites": [["Zr", "2a", 0, 0, 0], ["Pd", "2a", 0, 0, 0.3396], ["Au", "2a", 0, 0, 0.6681]], "relaxed_in": "r²SCAN", "before_relaxation": {"source": "a calculated one from the Open Quantum Materials Database", "space_group": "I4mm", "cell": {"a": 3.541, "c": 8.744}, "sites": [["Zr", "2a", 0, 0, 0], ["Pd", "2a", 0, 0, 0.3405], ["Au", "2a", 0, 0, 0.6685]]}}, "notes_on_the_results": {"notes": ["The formation energy is relative to ω-Zr (lower in r²SCAN than its usual form), fcc Pd (ferromagnetic in r²SCAN, unlike the real metal; the moments lower it by about 10 meV per atom) and fcc Au.", "The relaxed crystal is itself among the listed phases, one from OQMD.", "No lower state came from starting with parallel spins."]}, "run_times": {"relaxation_and_ground_state": ["The learned potential PET-MAD, first guess at the structure, which DFT may not use (3 atoms): 15 s on 4 vCPUs (AMD EPYC).", "Our DFT code, r²SCAN single point, 4 runs (3 atoms): from 6 s (576 k-points, light settings) to 10 s (576 k-points, spin-polarised, light settings) on 4 vCPUs (AMD EPYC), summing to 32 s.", "Our DFT code, r²SCAN relaxation (3 atoms, 864 k-points, 5 steps): 15 s on 4 vCPUs (AMD EPYC).", "Our DFT code, r²SCAN relaxation (3 atoms, 4,000 k-points, 3 steps): 13 s on 16 vCPUs (AMD EPYC).", "Our DFT code, r²SCAN single point with band energies (3 atoms, 864 k-points, bands at 348 k-points): 15 s on 4 vCPUs (AMD EPYC).", "Our DFT code, r²SCAN single point with density of states (3 atoms, 3,087 k-points): 17 s on 4 vCPUs (AMD EPYC).", "Our DFT code, r²SCAN+SOC single point with density of states (3 atoms, 3,087 k-points): 18 s on 16 vCPUs (AMD EPYC).", "Together these used 15 vCPU-minutes."]}}